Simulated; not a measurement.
{"property": "core-level binding energies and their shifts (XPS)", "surface": "bare Rh(111)", "species": "What this step leaves on the surface.", "step": "Dissociative adsorption, on bare Rh(111): SiCl₄ dissociates at its bond to Cl", "equation": "SiCl₄ → SiCl₃* + Cl*", "notation": "A star marks what is bound to the surface.", "molecules": ["SiCl₄, silicon tetrachloride"], "structure_from": "r²SCAN+rVV10 in our DFT code relaxed it, after a search with a learned potential. In that functional the step's energy is -2.78 eV, where a negative one is downhill. That doesn't show that the step occurs, and the product may have lower forms.", "series": ["Core levels after a step on several surfaces: SiCl₄ dissociates at its bond to Cl, changing the surface", "Core levels after a step on bare Rh(111): MCl₄ dissociates at its bond to Cl, changing the central atom M", "Core levels after a step on bare Rh(111): SiL₄ dissociates at its bond to L, changing the ligand L", "Core levels after a step on bare Rh(111): a precursor of Si dissociates at its bond to Cl, changing the rest of the precursor"], "slab": "The slab was cut from the bulk crystal, with 4 atomic layers. The lowest 2 are held at the bulk's places. Here its cell has 64 Rh, Si and 4 Cl in all, on 0.99 nm², which makes 1.01 of the added species per nm².", "definition": "A binding energy is the energy that takes one electron out of that atom's core shell, with the other electrons relaxed and the nuclei held, as in the main line of an X-ray photoelectron spectrum (XPS). It counts from the Fermi level. For a shift from a gas, the clean face's work function is added. A shift is this line less the other, so that a positive one is a higher binding energy. Its initial-state part is the change in the depth of the shell's Kohn–Sham level without a hole, and its final-state part is the rest, which is negative where the hole is better screened. Satellites, multiplets and vibrations are left out.", "method": "Plane-wave PAW DFT in VASP 6.6.1, in r²SCAN, RPBE and PBEsol, all on that one structure, with a cutoff of 450 eV, real-space projectors, Gaussian smearing of 0.15 eV, a Γ-centred 3×3 mesh, and the Coulomb kernel cut off across the vacuum. The PAW files are Rh, Si_GW and Cl_GW. Each energy is the difference of two self-consistent total energies, with and without the hole (ΔSCF). The hole is spherical and has no spin, and the rest of the core is frozen. The runs have no spin. The electron goes to the Fermi level. Our own classical correction, for a charge and its mirror image with the calculated dipole, takes out the repulsion of the hole's periodic images. Charges are Bader's, from critic2, and count the hole's own. They're only a rough guide to a shift, since a hole makes its atom's basin swell, and the border between two atoms of one element moves easily. So a species' gain of Bader electrons overstates what the hole draws from the slab, most of all where its atom is bonded to the surface. A bond here is a distance within about 0.4 Å of the sum of two covalent radii.", "scale": "The calculation gives only differences, so each functional is made to match one measured line of each element, which no shift depends on: Si 2p3/2 at 107.1 eV in SiH4 gas (our estimate from the 107.3 eV that Ozaki et al., 2016 give for Si 2p, which we take for the doublet's centre); Cl 2p3/2 at 207.39 eV in HCl gas (as given by Beach, 1985); Rh 3d5/2 at 307.2 eV from the Fermi level in rhodium (as given by the X-Ray Data Booklet).", "known_errors": "Our lab check was on faces of metals, clean and with atoms or small molecules. r²SCAN missed 19 measured shifts of the substrate's own top atoms by 0.07 eV on average, or 20% of their mean size (RPBE by 0.06 eV and PBEsol by 0.06 eV), and by 0.1 at most, and had the right sign in 15 of the 15 of 0.2 eV or more. It missed 34 binding energies by 0.20 eV on average, or 0.05% (RPBE by 0.26 eV and PBEsol by 0.27 eV), and by 0.7 at most. In a change of those from one species or surface to another it missed by 0.29 eV, or 23% of the changes' mean size. That met our own marks. It had no case like this one, with such a species on this sort of substrate, so these values' errors may be larger. On the molecules by which we chose the PAW files, r²SCAN's shifts differed on average from those of all-electron PySCF, whose whole core relaxes, by 0.18 eV for Si (7%; 6 molecules; 0.11 eV in the final-state part alone) and 0.09 eV for Cl (3%; 7 molecules; 0.03 eV in the final-state part alone). No all-electron calculation has tested the frozen core of Rh. In tests on Al, Cu or Ru, a line moved by 0.02 eV on average and 0.07 at most with the holes twice as far apart, at the same coverage (6 holes, in PBEsol); by 0.01 eV on average and 0.02 at most with a finer k-mesh (6 holes, in PBEsol); by 0.04 eV on average and 0.14 at most with a cutoff of 600 eV and exact projectors (6 holes, in r²SCAN). At the top of a tall species the holes' distance moved one by 0.11 eV. No thicker slab of a metal was tested. No shift of a surface species from a free molecule was checked against measurements, and such a one also has the error of the face's vacuum level. The lines are for this coverage, and include the field of the species in the other cells. In three PBEsol tests outside metals, a quarter of the coverage moved a line by 0.14 to 0.37 eV, or 14 to 27% of the species' change to the vacuum level. A line also depends on its structure: bonds 0.02 Å shorter moved one molecule's Hf 4f by 0.22 eV.", "substrate": {"about": "Its own lines are of a hole in a supercell of 64 atoms of the bulk crystal, at the slab's calculated lattice. The scales' crystals have lattices of their own, so even a pure metal's line can differ a little from the one that sets its scale.", "binding_energy_eV": {"Rh 3d5/2": {"r²SCAN": 307.22, "RPBE": 307.22, "PBEsol": 307.22}}, "clean_face's_work_function_eV": {"r²SCAN": 5.14, "RPBE": 4.97, "PBEsol": 5.29}, "work_function_with_the_species_in_r²SCAN_eV": 5.16}, "lines": [{"line": "Si 2p3/2", "atom": "Si1", "which_is": "Si in Cl3Si, bonded to 3 Cl, and to 2 Rh of the surface", "atoms_like_it_with_itself": 1, "bond_lengths_ang": {"Cl": [2.05, 2.15, 2.15], "surface Rh": [2.22, 2.92]}, "height_over_the_clean_face's_outermost_heavy_atom_ang": 2.2, "binding_energy_eV": {"r²SCAN": 101.45, "RPBE": 101.38, "PBEsol": 101.39}, "shifts": [{"from": "free SiCl4's Si bonded to 4 Cl", "eV": {"r²SCAN": -3.61, "RPBE": -3.57, "PBEsol": -3.31}, "initial-state_part_in_r²SCAN_eV": -0.8, "final-state_part_in_r²SCAN_eV": -2.81}], "in_r²SCAN": {"bader_charge_without_and_with_the_hole_e": [2.25, 1.35], "species'_gain_of_bader_electrons_with_the_hole": 1.24, "correction_for_the_hole's_images_already_included_eV": -0.01}}, {"line": "Cl 2p3/2", "atom": "Cl2", "which_is": "Cl, bonded to 3 Rh of the surface", "atoms_like_it_with_itself": 1, "bond_lengths_ang": {"surface Rh": [2.43, 2.44, 2.44]}, "height_over_the_clean_face's_outermost_heavy_atom_ang": 1.9, "binding_energy_eV": {"r²SCAN": 198.56, "RPBE": 198.64, "PBEsol": 198.69}, "shifts": [{"from": "free SiCl4's Cl bonded to Si", "eV": {"r²SCAN": -3.02, "RPBE": -3.0, "PBEsol": -2.71}, "initial-state_part_in_r²SCAN_eV": 0.55, "final-state_part_in_r²SCAN_eV": -3.57}], "in_r²SCAN": {"bader_charge_without_and_with_the_hole_e": [-0.4, -0.01], "species'_gain_of_bader_electrons_with_the_hole": 0.65, "correction_for_the_hole's_images_already_included_eV": 0.0}}, {"line": "Cl 2p3/2", "atom": "Cl3", "which_is": "Cl in Cl3Si, bonded to Si, and to Rh of the surface", "atoms_like_it_with_itself": 2, "bond_lengths_ang": {"Si": [2.15], "surface Rh": [2.52]}, "height_over_the_clean_face's_outermost_heavy_atom_ang": 2.6, "binding_energy_eV": {"r²SCAN": 199.07, "RPBE": 199.06, "PBEsol": 199.04}, "shifts": [{"from": "free SiCl4's Cl bonded to Si", "eV": {"r²SCAN": -2.51, "RPBE": -2.57, "PBEsol": -2.37}, "initial-state_part_in_r²SCAN_eV": 0.42, "final-state_part_in_r²SCAN_eV": -2.93}], "in_r²SCAN": {"bader_charge_without_and_with_the_hole_e": [-0.66, -0.08], "species'_gain_of_bader_electrons_with_the_hole": 0.69, "correction_for_the_hole's_images_already_included_eV": -0.03}}, {"line": "Cl 2p3/2", "atom": "Cl4", "which_is": "Cl in Cl3Si, bonded to Si", "atoms_like_it_with_itself": 1, "bond_lengths_ang": {"Si": [2.05]}, "height_over_the_clean_face's_outermost_heavy_atom_ang": 3.8, "binding_energy_eV": {"r²SCAN": 199.09, "RPBE": 199.08, "PBEsol": 199.03}, "shifts": [{"from": "free SiCl4's Cl bonded to Si", "eV": {"r²SCAN": -2.49, "RPBE": -2.55, "PBEsol": -2.38}, "initial-state_part_in_r²SCAN_eV": -0.29, "final-state_part_in_r²SCAN_eV": -2.2}], "in_r²SCAN": {"bader_charge_without_and_with_the_hole_e": [-0.73, -0.04], "species'_gain_of_bader_electrons_with_the_hole": 0.78, "correction_for_the_hole's_images_already_included_eV": -0.1}}, {"line": "Rh 3d5/2", "atom": "Rh5", "which_is": "surface Rh bonded to 9 Rh, and to Cl and Si of the species", "atoms_like_it_with_itself": 1, "bond_lengths_ang": {"Rh": "2.63 to 2.75", "species Cl": [2.51], "species Si": [2.92]}, "height_over_the_clean_face's_outermost_heavy_atom_ang": 0.1, "binding_energy_eV": {"r²SCAN": 306.93, "RPBE": 306.92, "PBEsol": 306.93}, "shifts": [{"from": "the substrate's own line", "eV": {"r²SCAN": -0.29, "RPBE": -0.3, "PBEsol": -0.29}, "initial-state_part_in_r²SCAN_eV": -0.36, "final-state_part_in_r²SCAN_eV": 0.07}], "in_r²SCAN": {"bader_charge_without_and_with_the_hole_e": [0.06, -0.06], "correction_for_the_hole's_images_already_included_eV": 0.0}}, {"line": "Rh 3d5/2", "atom": "Rh6", "which_is": "surface Rh bonded to 9 Rh, and to Cl of the species", "atoms_like_it_with_itself": 4, "bond_lengths_ang": {"Rh": "2.63 to 2.74", "species Cl": [2.44]}, "height_over_the_clean_face's_outermost_heavy_atom_ang": 0.0, "binding_energy_eV": {"r²SCAN": 306.88, "RPBE": 306.88, "PBEsol": 306.88}, "shifts": [{"from": "the substrate's own line", "eV": {"r²SCAN": -0.34, "RPBE": -0.34, "PBEsol": -0.33}, "initial-state_part_in_r²SCAN_eV": -0.39, "final-state_part_in_r²SCAN_eV": 0.05}], "in_r²SCAN": {"bader_charge_without_and_with_the_hole_e": [0.07, -0.05], "correction_for_the_hole's_images_already_included_eV": 0.0}}, {"line": "Rh 3d5/2", "atom": "Rh7", "which_is": "surface Rh bonded to 9 Rh, and to Si of the species", "atoms_like_it_with_itself": 1, "bond_lengths_ang": {"Rh": "2.65 to 2.72", "species Si": [2.22]}, "height_over_the_clean_face's_outermost_heavy_atom_ang": 0.1, "binding_energy_eV": {"r²SCAN": 307.2, "RPBE": 307.16, "PBEsol": 307.11}, "shifts": [{"from": "the substrate's own line", "eV": {"r²SCAN": -0.02, "RPBE": -0.06, "PBEsol": -0.1}, "initial-state_part_in_r²SCAN_eV": -0.35, "final-state_part_in_r²SCAN_eV": 0.33}], "in_r²SCAN": {"bader_charge_without_and_with_the_hole_e": [-0.51, -0.54], "correction_for_the_hole's_images_already_included_eV": 0.0}}], "agreement_of_the_functionals": {"shifts_whose_sign_they_agree_on": 6, "shifts_whose_sign_they_disagree_on": 0, "other_shifts_within_0.1_eV_of_zero_in_one_or_more": 1, "their_mean_span": "0.16 eV, or 9% of the shifts' mean size"}, "clean_face's_top_atoms'_binding_energies_in_r²SCAN_eV": ["Rh bonded to 9 Rh, 0.0 Å deep: 306.79", "Rh bonded to 12 Rh, 2.2 Å deep: 307.41"], "structure": {"about": "In Å, with z along the outward normal. The atoms with lines are numbered, and the rest of the species and the slab's nearest atoms follow.", "cell_ang": [[10.714, 0.0, 0.0], [-5.357, 9.279, 0.0], [0.0, 0.0, 21.0]], "atoms": ["Si1 0.00 0.00 0.00", "Cl2 -2.00 5.78 -0.27", "Cl3 -1.98 -0.73 0.43", "Cl4 1.09 -0.61 1.63", "Rh5 -0.67 1.94 -2.07", "Rh6 -3.38 6.57 -2.12", "Rh7 0.68 -0.41 -2.08", "Cl -0.39 2.08 0.43", "Rh -2.02 4.20 -2.13", "Rh -0.63 6.57 -2.12", "Rh -2.04 -0.43 -2.07", "Rh -4.67 7.32 -4.28", "Rh -6.03 6.53 -2.16", "Rh -2.00 2.69 -4.26", "Rh 0.71 4.23 -2.16", "Rh 3.35 -0.38 -2.15", "Rh -0.67 0.37 -4.28", "Rh -3.34 5.01 -4.31", "Rh -2.01 7.32 -4.31", "Rh 2.04 1.91 -2.16", "Rh 0.67 2.68 -4.30", "Rh 2.01 0.36 -4.31", "Rh -3.38 1.91 -2.15", "Rh -4.72 4.21 -2.15", "Rh 2.02 6.53 -2.16"]}, "run_times": ["the ground state of a slab in VASP, in PBEsol and then RPBE and then r²SCAN (69 atoms): 2,239 s on 16 vCPUs (AMD EPYC).", "a core hole of a slab in VASP, in PBEsol and then RPBE and then r²SCAN, 7 runs (69 atoms): 1,853 to 3,239 s each on 16 vCPUs (AMD EPYC, Intel Xeon)."]}